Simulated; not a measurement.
{"formula": "RbCr5S8", "space_group": "C2/m", "property": "orbital make-up of the electronic states", "method": {"name": "r²SCAN, with Löwdin's projections of the states", "program": "our DFT code", "known_error": "In our tests on 61 crystals, our DFT code and VASP agreed within 0.05 eV on a centre and 1 point on a share nine times in ten, but another choice of orbitals often changes a share by 10 to 60% of itself, and typically moves a centre by 0.1 eV, or by 0.3 for an early metal's d and 0.7 for a metal's p."}, "notes": ["Our DFT code projects the states on free atoms' orbitals, made orthogonal by Löwdin's method, and our own script averages over energy, so counts and shares are approximate.", "A shell's centre is the mean energy of the middle 80% of its filled states, over all its element's atoms, and its marks are the means around their 10% and 90% points. Its count includes its share of the bonds, so a formally empty shell has one too.", "Energies are from the valence-band top, and states are counted down to −17 eV. A shell may have gaps between its marks, so its centre is a mean and needn't be a level. Weight in a distant band can pull a mark far out, and the centre too.", "The shares of the highest filled and the lowest empty state are means over any states that are degenerate with them. Those within 0.3 eV can differ, since a flatter band nearby can outweigh that state.", "The rest of the states lies in shells that aren't named, such as most elements' outer s, or in no orbital, as between the atoms. Most metals' empty p shells aren't projected on, so their neighbours' counts and shares take in part of that weight.", "These states are calculated without spin–orbit coupling, which would split Rb 4p.", "The remaining notes are on the crystal's structure and ground state.", "r²SCAN can choose the wrong magnetic order, or give one to a crystal that really has none."], "caution": "The crystal's structure or ground state is in some doubt; see the notes after the results.", "values": {"filled_shells": {"Rb 4p": {"electrons_per_atom": 6.0, "centre_eV": -11.0, "lower_mark_eV": -11.6, "upper_mark_eV": -10.8}, "Cr 3d": {"electrons_per_atom": 4.7, "centre_eV": -2.28, "lower_mark_eV": -5.5, "upper_mark_eV": -0.7}, "S 3p": {"electrons_per_atom": 4.7, "centre_eV": -3.04, "lower_mark_eV": -5.1, "upper_mark_eV": -0.9}}, "shares_within_0.3_eV_of_the_valence_band_top_percent": {"S 3p": 64, "Cr 3d": 33, "the rest": 3}, "shares_within_0.3_eV_of_the_conduction_band_bottom_percent": {"Cr 3d": 67, "S 3p": 24, "the rest": 9}, "shares_of_the_highest_filled_state_percent": {"S 3p": 71, "Cr 3d": 26, "the rest": 3}, "shares_of_the_lowest_empty_state_percent": {"Cr 3d": 73, "S 3p": 18, "the rest": 8}}, "structure": {"cell": {"a": 18.008, "b": 3.501, "c": 8.736, "beta": 105.38}, "sites": [["Rb", "2a", 0, 0, 0], ["Cr", "2d", 0, 0.5, 0.5], ["Cr", "4i", 0.1607, 0, 0.481], ["Cr", "4i", 0.2051, 0, 0.8331], ["S", "4i", 0.0761, 0, 0.6496], ["S", "4i", 0.2605, 0, 0.3414], ["S", "4i", 0.3281, 0, 0.015], ["S", "4i", 0.4126, 0, 0.6665]], "relaxed_in": "r²SCAN", "starting_structure": "a measured one from the Crystallography Open Database"}, "ground_state": {"method": "r²SCAN", "program": "our DFT code", "energy_above_hull_meV_per_atom": 0, "magnetic_order": "antiferromagnetic"}, "notes_on_the_results": {"notes": ["The highest energy at which Rb 4p holds most of the states is −10.62 eV, and the next band begins 4.60 eV above that.", "The remaining notes are on the crystal's structure and ground state.", "Without a U, the gap in r²SCAN of a compound with moments on an open d shell can be several times too narrow."]}, "run_times": {"this_property": ["Our DFT code, r²SCAN single point with density of states (28 atoms, 7×7×7 k-mesh, 16×16×16 k-mesh for the density of states, spin-polarised): 10 min on 16 vCPUs (AMD EPYC)."]}}